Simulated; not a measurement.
{"formula": "CsRb2Ag2Cl7", "space_group": "I4/mmm", "property": "orbital make-up of the electronic states", "method": {"name": "r²SCAN+rVV10, with Löwdin's projections of the states", "program": "our DFT code", "known_error": "In our tests on 61 crystals, our DFT code and VASP agreed within 0.05 eV on a centre and 1 point on a share nine times in ten, but another choice of orbitals often changes a share by 10 to 60% of itself, and typically moves a centre by 0.1 eV, or by 0.3 for an early metal's d and 0.7 for a metal's p."}, "notes": ["Our DFT code projects the states on free atoms' orbitals, made orthogonal by Löwdin's method, and our own script averages over energy, so counts and shares are approximate.", "A shell's centre is the mean energy of the middle 80% of its filled states, over all its element's atoms, and its marks are the means around their 10% and 90% points. Its count includes its share of the bonds, so a formally empty shell has one too.", "Energies are from the Fermi level, and states are counted down to −12 eV, or −17 for Cs 5p, Rb 4p and Cl 3p. A shell may have gaps between its marks, so its centre is a mean and needn't be a level. Weight in a distant band can pull a mark far out, and the centre too.", "Densities of states are of both spins, and are converged to about 5%, except beside narrow peaks and in dips. Those at the Fermi level are averaged over about 0.1 eV, so beside a steep edge they take in its tail.", "The empty d shells of Cs and Rb aren't projected on, though those of Ca, Sr and Ba are. So the other atoms' figures take in part of that weight, and can read up to about a fifth higher than they would beside one of those three.", "The rest of the states lies in shells that aren't named, such as most elements' outer s, or in no orbital, as between the atoms. Most metals' empty p shells aren't projected on, so their neighbours' counts and shares take in part of that weight.", "These states are calculated without spin–orbit coupling, which would split Cs 5p and Rb 4p."], "caution": "The crystal's structure or ground state is in some doubt; see the notes after the results.", "structure": {"cell": {"a": 5.092, "c": 26.024}, "sites": [["Cs", "2a", 0, 0, 0], ["Rb", "4e", 0, 0, 0.1808], ["Ag", "4e", 0, 0, 0.4026], ["Cl", "2b", 0, 0, 0.5], ["Cl", "4e", 0, 0, 0.3048], ["Cl", "8g", 0, 0.5, 0.0957]], "relaxed_in": "r²SCAN+rVV10", "starting_structure": "a calculated one from the Alexandria database"}, "values": {"filled_shells": {"Cs 5p": {"electrons_per_atom": 6.0, "centre_eV": -6.74, "lower_mark_eV": -6.8, "upper_mark_eV": -6.0}, "Rb 4p": {"electrons_per_atom": 6.0, "centre_eV": -9.49, "lower_mark_eV": -9.5, "upper_mark_eV": -9.5}, "Ag 4d": {"electrons_per_atom": 9.5, "centre_eV": -3.56, "lower_mark_eV": -5.0, "upper_mark_eV": -1.5}, "Cl 3p": {"electrons_per_atom": 5.6, "centre_eV": -2.22, "lower_mark_eV": -4.6, "upper_mark_eV": -1.2}}, "states_at_the_fermi_level_per_eV_per_atom": 0.18, "mean_states_per_eV_per_atom_in_ranges_from_the_fermi_level": {"−1.5 to 0 eV": 0.68, "−0.3 to 0 eV": 0.2, "0 to 0.3 eV": 0.2, "0 to 1.5 eV": 0.11}, "shares_at_the_fermi_level_percent": {"Cl 3p": 62, "Ag 4d": 34, "the rest": 3}, "states_at_the_fermi_level_per_eV_per_atom_of_its_element": {"Ag 4d": 0.38, "Cl 3p": 0.2}}, "ground_state": {"method": "r²SCAN+rVV10", "program": "our DFT code", "energy_above_hull_meV_per_atom": 5, "magnetic_order": "none"}, "notes_on_the_results": {"notes": ["Within 1.5 eV of the Fermi level the density of states, per eV and atom and averaged over about 0.1 eV, is highest (2.66) at −1.40 eV. It stays above half of that from −2.12 to −1.27 eV, which reaches beyond those 1.5 eV. Within 1.5 eV of the Fermi level it is lowest (0.000) at the upper end of that range.", "The remaining notes are on the crystal's structure and ground state.", "By the formula's charges, there are holes on its Ag or its anions, which r²SCAN+rVV10 may spread too far. So the real crystal may have moments or a gap, as most other salts with such holes do in our calculations."]}, "run_times": {"this_property": ["Our DFT code, r²SCAN+rVV10 single point with density of states (12 atoms, 7×7×7 k-mesh, 13×13×13 k-mesh for the density of states): 61 s on 16 vCPUs (Intel Xeon)."]}}